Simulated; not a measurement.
{"formula": "Ni2Zn3Si", "space_group": "Fd-3m", "property": "vacancy", "of": {"defect": "Si vacancy", "charge": 0}, "method": {"name": "r²SCAN supercell, relaxed in a fixed cell", "program": "dft", "known_error": "In 25 pure metals the vacancy's energy was 0.3 eV from the measured one on average and up to 1.1 eV off; no alloy or metallic compound was checked, and of magnetic compounds only two oxides, whose O vacancies were 0.3 and 0.9 eV too high."}, "notes": ["It is in a supercell of 96 atoms that repeats every 10.6 Å.", "In the compound the chemical potential of Si is at most its element's, and wherever it is lower, the vacancy costs less by as much."], "values": {"formation_energy_with_its_atom_put_in_its_element_eV": 1.83, "the_same_with_no_atom_moved_eV": 2.01, "element_as": "Si (space group Fd-3m)", "change_of_net_moment_muB": 0.0}, "structure": {"origin_choice": 2, "cell": {"a": 10.591}, "sites": [["Ni", "32e", 0.2113, 0.2113, 0.2113], ["Zn", "48f", 0.4377, 0.125, 0.125], ["Si", "16c", 0, 0, 0]], "relaxed_in": "r²SCAN", "starting_structure": "a calculated one from the Materials Project"}, "ground_state": {"method": "r²SCAN", "program": "dft", "energy_above_hull_meV_per_atom": 0, "magnetic_order": "none"}, "notes_on_the_results": {"notes": ["Relaxing moves the nearest atoms: 6 Ni by 0.04 Å inwards; 6 Zn by 0.07 Å inwards.", "A learned potential (PET-OMat) gave DFT its first guess, and found no other low minimum by pushing the atoms around this vacancy."]}, "run_times": {"this_property": ["The learned potential PET-OMat, relaxations of a supercell with a vacancy (95 atoms, 1 defect position): 53 s on 16 vCPUs (AMD EPYC).", "r²SCAN relaxation in a fixed cell, 2 runs (3×3×3 k-mesh, 4 steps): 34 s (96 atoms) and 64 s (95 atoms) on 16 vCPUs (Intel Xeon).", "r²SCAN single point, 5 runs: from 15 s (24 atoms, 8×8×8 k-mesh) to 2.7 min (95 atoms, 128 k-points) on 16 vCPUs (Intel Xeon), summing to 7.0 min.", "r²SCAN single point (24 atoms, 108 k-points): 20 s on 4 vCPUs (Intel Xeon).", "Together these used 2.6 vCPU-hours.", "Its runs, timed or not, include those on the perfect crystal, but not any shared ones behind its element's energy."]}}